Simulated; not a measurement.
{"property": "hyperfine couplings of a paramagnetic defect, as ESR and ENDOR would see them", "host": "α-quartz SiO₂", "formula": "SiO2", "defect": "Sn on a site of Si next to an interstitial H", "symbol": "Sn_Si–H_i", "charge": 0, "spin_S": "1/2", "method": "Every coupling is calculated by DFT, and not measured, in the plane-wave PAW program VASP 6.6.1 (a patched build), with the tensors as in Szász, Hornos, Marsman and Gali (Phys. Rev. B 88, 075202). Each is under its method's name: the screened hybrid HSE06; DD-PBE0, an unscreened hybrid with a share of 1/ε∞ = 0.417 of exact exchange (with ε∞ from r²SCAN in our DFT code); the meta-GGA r²SCAN; or the GGA PBEsol. With less exact exchange a trapped carrier tends to spread further. The cell has 144 sites, on r²SCAN's lattice from our DFT code, with the Γ point alone, a cutoff of 400 eV and the PAW files H, O, Si_GW and Sn_d_GW. The starting structure and the spin came from an earlier search over sites, shapes and spins, in r²SCAN and HSE06 in our DFT code. HSE06 relaxed it at that spin, aiming at forces under 0.05 eV/Å. Each method was then made self-consistent at that one structure and spin, from HSE06's orbitals. The contact term includes VASP's perturbative term for the core's polarisation at O, which VASP finds with a GGA's potential in every method. It leaves out the frozen core's polarisation at Si and Sn. The calculation is scalar-relativistic, with no spin–orbit coupling, and so has no g shift and no orbital term. It has no vibrations either. Nuclear spins, moments and abundances are from EasySpin's table, after Stone (IAEA INDC(NDS)-0658 and 0650).", "lab_check": "For nuclei other than transition-metal guests' own, the method passed its check against 73 measured couplings of 45 centres: HSE06's median error in a coupling's size was 7%, with 65 within 30%. DD-PBE0's was 7%, r²SCAN's 10% and PBEsol's 19%. HSE06's median error in 16 measured quadrupole couplings' sizes was 8%, and 58 of 71 centres had the point group of their source's model. Signs weren't checked, and many of the measured values were read from abstracts or from others' tables. Another 8 measured centres have no finished calculation.", "known_error": "In tests in HSE06 on a few centres, the largest coupling of the atom with the most spin changed by up to 7% in a cell twice as large (5 centres, in SiC, AlN, Si₃N₄ and HfO₂), by up to 3% with a higher cutoff and finer grids (9 centres), and by under 1% when relaxed further (10). In the first two of those tests, weaker couplings changed by up to 11% and 6%. All of those were at the Γ point. For five more centres in smaller cells of InGaZnO₄, In₂O₃ and ZnO, three of them at a mean-value point, the higher cutoff and finer grids changed none by over 4%. In narrower gaps the spin reaches further, and the errors are larger: for Se⁺ in Si, in PBEsol, 512 sites on a mesh changed the nearest Si's coupling by about 20%, and a weaker one by over a factor of two. Each PAW file was tested on a few small radicals or free ions, against all-electron X2C in PySCF in the same functional, with the coupling's operator by our own code. Each isotope below has VASP's error in a for the worst test with s-like spin, and for the worst with pure p or d spin, whose a comes from polarisation alone, where there was such a test. Those errors are percentages of the all-electron HSE06 value, and a positive one lies on the side away from zero. With p or d spin, much of r²SCAN's and PBEsol's difference from HSE06 in a is this error in the core's treatment, so b and the atoms' spins compare the functionals more fairly. The field gradients weren't tested in that way. Quadrupole couplings of B, Zn, Ga, Ge and In may be somewhat off. Searching 61 defects again, with three times the random moves, found a lower state at 7 of their 183 stable charges (4%).", "definitions": "Couplings are for H = S·A·I, with the state's whole spin S, and include the sign of the isotope's magnetic moment. The isotropic part a is the contact term. The axial part b is half of the dipolar principal value of largest size, so an axial tensor has a + 2b along its axis and a − b across it. At g = 2, 28.0 MHz splits a line by 1 mT. Vzz is the electric field gradient's principal value of largest size, and η is |Vxx − Vyy|/|Vzz|. In the methods other than HSE06, b and Vzz are from the principal values whose axes lie nearest to HSE06's. An atom's spin is the net spin, in electrons, of all the space that is nearer to it than to any other atom, so a vacancy's is shared among its neighbours. The parts by angular momentum are those within its PAW sphere, which misses much of a diffuse orbital and can take in some of a neighbour's. Places are in Å from the defect's middle. They and the axes are in the Cartesian frame of the primitive cell below. A small v is a vacancy.", "structure_in_HSE06": {"in_words": "One Sn lies 0.85 Å from a 4-fold site of Si, with 4 O at 1.94 to 2.50 Å. One H lies between the sites, with 1 O at 0.97 Å. Those two atoms are 2.72 Å apart.", "atoms_as_element_x_y_z_spin": ["Sn 0.79 0.98 -0.51 0.49", "H -0.79 -0.98 0.51 0.00", "O -0.77 -0.18 1.06 0.00", "O 1.75 1.10 1.17 0.11", "O -0.73 2.22 -0.47 0.12", "O 0.22 -0.80 -1.24 0.13", "Si -2.20 0.21 1.76 0.00"]}, "spin_on_all_atoms_by_element": {"HSE06": {"H": 0.0, "O": 0.5, "Si": 0.01, "Sn": 0.49}, "DD-PBE0": {"H": 0.0, "O": 0.48, "Si": 0.01, "Sn": 0.51}, "r²SCAN": {"H": 0.0, "O": 0.51, "Si": 0.01, "Sn": 0.48}, "PBEsol": {"H": 0.0, "O": 0.53, "Si": 0.02, "Sn": 0.45}}, "isotopes": {"¹¹⁹Sn": {"I": "1/2", "γ/2π_MHz/T": -15.966, "natural_abundance_percent": 8.59, "tests_on_radicals": {"with s-like spin": {"all_electron_a_in_HSE06_MHz": -4108, "VASP's_error_percent": {"HSE06": -2, "r²SCAN": -3, "PBEsol": 4}}, "with pure p spin": {"all_electron_a_in_HSE06_MHz": -1134, "VASP's_error_percent": {"HSE06": -9, "r²SCAN": -22, "PBEsol": 8}}, "VASP's_error_in_b_in_HSE06_percent": 0}}, "¹H": {"I": "1/2", "γ/2π_MHz/T": 42.577, "natural_abundance_percent": 99.9885, "tests_on_radicals": {"with s-like spin": {"all_electron_a_in_HSE06_MHz": 1440, "VASP's_error_percent": {"HSE06": 0, "r²SCAN": 1, "PBEsol": 0}}}}, "¹⁷O": {"I": "5/2", "γ/2π_MHz/T": -5.774, "Q_barn": -0.0256, "natural_abundance_percent": 0.038, "tests_on_radicals": {"with s-like spin": {"all_electron_a_in_HSE06_MHz": -275, "VASP's_error_percent": {"HSE06": 3, "r²SCAN": 15, "PBEsol": 6}}, "with pure p spin": {"all_electron_a_in_HSE06_MHz": -58.8, "VASP's_error_percent": {"HSE06": 5, "r²SCAN": 69, "PBEsol": 19}}, "VASP's_error_in_b_in_HSE06_percent": 2}}, "²⁹Si": {"I": "1/2", "γ/2π_MHz/T": -8.465, "natural_abundance_percent": 4.6832, "tests_on_radicals": {"with s-like spin": {"all_electron_a_in_HSE06_MHz": -416, "VASP's_error_percent": {"HSE06": 1, "r²SCAN": -5, "PBEsol": 2}}, "with pure p spin": {"all_electron_a_in_HSE06_MHz": -145, "VASP's_error_percent": {"HSE06": 3, "r²SCAN": -15, "PBEsol": 8}}, "VASP's_error_in_b_in_HSE06_percent": -1}}}, "about_the_shells": "No symmetry was imposed on the runs. The approximate point group has those of the crystal's operations that keep the nearby atoms within 0.07 Å (0.2 Å in a flexible network, if its bonds match), and the main spins and their couplings within 15%, in HSE06 or on a mesh if one was run. Spins and tensors are averaged over it, since the supercell and its k-point often have less symmetry than the defect. Where they split like nuclei by more than that, the group found is too low. A shell is the nuclei of one element that lie about as far from the defect's middle and whose principal values match within about 5% of the largest, by symmetry or by chance. Its values are their mean, and its place, neighbours and axis are those of one of them. Only the defect's own atoms, those with the most spin and the most strongly coupled are given, and none that lies nearly as close to the defect's image in the next cell. The values are for one frozen structure, whose spin can be gathered on fewer atoms than ESR finds. A real centre that hops or tunnels between like distortions shows their average, and one on another of the host's sites may differ.", "approximate_point_group": "C1", "shells": [{"nucleus": "¹¹⁹Sn", "count": 1, "role": "the defect's own and the one with the most spin in HSE06", "place_Å": "0.79 0.98 -0.51", "neighbours": "3 O at 1.94 to 2.01 Å", "spin_on_each_atom": {"HSE06": 0.489, "DD-PBE0": 0.508, "r²SCAN": 0.481, "PBEsol": 0.448}, "spin_in_its_sphere_in_HSE06": {"s": 0.302, "p": 0.121, "d": 0.016, "f": 0.018}, "isotropic_a_MHz": {"HSE06": -14635, "DD-PBE0": -14868, "r²SCAN": -15361, "PBEsol": -13944}, "axial_b_MHz": {"HSE06": -274, "DD-PBE0": -299, "r²SCAN": -263, "PBEsol": -226}, "principal_values_in_HSE06_MHz": [-15183, -14365, -14358], "axis_of_b_in_HSE06": "-0.64 -0.30 0.70"}, {"nucleus": "¹H", "count": 1, "role": "the defect's own", "place_Å": "-0.79 -0.98 0.51", "from_the_nearest_atom_with_the_most_spin_Å": 2.72, "neighbours": "1 O at 0.97 Å", "spin_on_each_atom": {"HSE06": 0.001, "DD-PBE0": 0.001, "r²SCAN": 0.001, "PBEsol": 0.002}, "isotropic_a_MHz": {"HSE06": 0.25, "DD-PBE0": 0.24, "r²SCAN": 0.38, "PBEsol": 0.31}, "axial_b_MHz": {"HSE06": 1.61, "DD-PBE0": 1.64, "r²SCAN": 1.6, "PBEsol": 1.56}, "principal_values_in_HSE06_MHz": [3.48, -1.93, -0.79], "axis_of_b_in_HSE06": "-0.59 -0.44 0.68"}, {"nucleus": "¹⁷O", "count": 1, "place_Å": "1.75 1.10 1.17", "from_the_nearest_atom_with_the_most_spin_Å": 1.94, "neighbours": "1 Si at 1.59 Å and 1 Sn at 1.94 Å", "spin_on_each_atom": {"HSE06": 0.111, "DD-PBE0": 0.107, "r²SCAN": 0.113, "PBEsol": 0.119}, "spin_in_its_sphere_in_HSE06": {"s": 0.011, "p": 0.088}, "isotropic_a_MHz": {"HSE06": -95.0, "DD-PBE0": -98.9, "r²SCAN": -96.1, "PBEsol": -89.4}, "core's_part_of_a_in_HSE06_MHz": 13.5, "axial_b_MHz": {"HSE06": -18.3, "DD-PBE0": -18.0, "r²SCAN": -18.6, "PBEsol": -18.6}, "principal_values_in_HSE06_MHz": [-132, -76.8, -76.6], "axis_of_b_in_HSE06": "0.06 0.07 1.00", "quadrupole_coupling_eQVzz/h_MHz": {"HSE06": -5.23, "DD-PBE0": -5.29, "r²SCAN": -4.95, "PBEsol": -5.03}, "η_in_HSE06": 0.45}, {"nucleus": "¹⁷O", "count": 1, "place_Å": "0.22 -0.80 -1.24", "from_the_nearest_atom_with_the_most_spin_Å": 2.01, "neighbours": "1 Si at 1.60 Å and 1 Sn at 2.01 Å", "spin_on_each_atom": {"HSE06": 0.133, "DD-PBE0": 0.13, "r²SCAN": 0.133, "PBEsol": 0.137}, "spin_in_its_sphere_in_HSE06": {"s": 0.009, "p": 0.108}, "isotropic_a_MHz": {"HSE06": -74.4, "DD-PBE0": -79.2, "r²SCAN": -77.2, "PBEsol": -68.5}, "core's_part_of_a_in_HSE06_MHz": 17.6, "axial_b_MHz": {"HSE06": -22.5, "DD-PBE0": -22.5, "r²SCAN": -22.6, "PBEsol": -21.9}, "principal_values_in_HSE06_MHz": [-119, -52.2, -51.6], "axis_of_b_in_HSE06": "0.53 0.84 0.07", "quadrupole_coupling_eQVzz/h_MHz": {"HSE06": -4.27, "DD-PBE0": -4.33, "r²SCAN": -4.04, "PBEsol": -4.08}, "η_in_HSE06": 0.89}, {"nucleus": "¹⁷O", "count": 1, "place_Å": "-0.73 2.22 -0.47", "from_the_nearest_atom_with_the_most_spin_Å": 1.95, "neighbours": "1 Si at 1.61 Å and 1 Sn at 1.95 Å", "spin_on_each_atom": {"HSE06": 0.12, "DD-PBE0": 0.115, "r²SCAN": 0.12, "PBEsol": 0.127}, "spin_in_its_sphere_in_HSE06": {"s": 0.008, "p": 0.099}, "isotropic_a_MHz": {"HSE06": -61.4, "DD-PBE0": -64.9, "r²SCAN": -64.4, "PBEsol": -57.2}, "core's_part_of_a_in_HSE06_MHz": 16.3, "axial_b_MHz": {"HSE06": -20.7, "DD-PBE0": -20.4, "r²SCAN": -20.8, "PBEsol": -20.8}, "principal_values_in_HSE06_MHz": [-103, -40.9, -40.4], "axis_of_b_in_HSE06": "0.85 -0.40 -0.34", "quadrupole_coupling_eQVzz/h_MHz": {"HSE06": -4.52, "DD-PBE0": -4.55, "r²SCAN": -4.3, "PBEsol": -4.39}, "η_in_HSE06": 0.89}, {"nucleus": "¹⁷O", "count": 1, "place_Å": "2.93 1.35 -2.53", "from_the_nearest_atom_with_the_most_spin_Å": 2.97, "neighbours": "2 Si at 1.62 Å", "spin_on_each_atom": {"HSE06": 0.077, "DD-PBE0": 0.079, "r²SCAN": 0.078, "PBEsol": 0.075}, "spin_in_its_sphere_in_HSE06": {"s": 0.006, "p": 0.031}, "isotropic_a_MHz": {"HSE06": -54.3, "DD-PBE0": -57.3, "r²SCAN": -59.9, "PBEsol": -50.3}, "core's_part_of_a_in_HSE06_MHz": 4.53, "axial_b_MHz": {"HSE06": -6.78, "DD-PBE0": -6.86, "r²SCAN": -7.48, "PBEsol": -6.73}, "principal_values_in_HSE06_MHz": [-67.8, -47.6, -47.4], "axis_of_b_in_HSE06": "0.74 0.13 -0.66", "quadrupole_coupling_eQVzz/h_MHz": {"HSE06": -5.45, "DD-PBE0": -5.56, "r²SCAN": -5.21, "PBEsol": -5.11}, "η_in_HSE06": 0.28}, {"nucleus": "²⁹Si", "count": 1, "place_Å": "2.82 0.25 1.98", "from_the_nearest_atom_with_the_most_spin_Å": 3.3, "neighbours": "4 O at 1.59 to 1.62 Å", "spin_on_each_atom": {"HSE06": 0.005, "DD-PBE0": 0.004, "r²SCAN": 0.005, "PBEsol": 0.006}, "spin_in_its_sphere_in_HSE06": {"s": 0.001, "p": 0.002, "d": 0.002}, "isotropic_a_MHz": {"HSE06": -9.7, "DD-PBE0": -8.15, "r²SCAN": -9.48, "PBEsol": -11.9}, "axial_b_MHz": {"HSE06": -1.52, "DD-PBE0": -1.46, "r²SCAN": -1.49, "PBEsol": -1.57}, "principal_values_in_HSE06_MHz": [-12.7, -8.33, -8.04], "axis_of_b_in_HSE06": "0.81 -0.58 0.13"}, {"nucleus": "¹⁷O", "count": 1, "place_Å": "2.83 3.61 -1.22", "from_the_nearest_atom_with_the_most_spin_Å": 3.4, "neighbours": "2 Si at 1.62 Å", "spin_on_each_atom": {"HSE06": 0.019, "DD-PBE0": 0.019, "r²SCAN": 0.019, "PBEsol": 0.019}, "spin_in_its_sphere_in_HSE06": {"s": 0.001, "p": 0.005}, "isotropic_a_MHz": {"HSE06": -7.48, "DD-PBE0": -7.62, "r²SCAN": -8.69, "PBEsol": -7.36}, "core's_part_of_a_in_HSE06_MHz": 0.76, "axial_b_MHz": {"HSE06": -1.31, "DD-PBE0": -1.33, "r²SCAN": -1.51, "PBEsol": -1.24}, "principal_values_in_HSE06_MHz": [-10.1, -6.18, -6.16], "axis_of_b_in_HSE06": "0.64 0.74 -0.20", "quadrupole_coupling_eQVzz/h_MHz": {"HSE06": -5.34, "DD-PBE0": -5.42, "r²SCAN": -5.09, "PBEsol": -5.06}, "η_in_HSE06": 0.22}], "agreement_between_methods": {"about": "Each is against HSE06. The overlap is 1 − Σ|s − s′|/Σ(|s| + |s′|) over all atoms, and is 1 where their spins are the same. The counts and the mean are over the shells above that have a principal value of 5 MHz or more in HSE06, and the mean is of the changes' sizes, in the principal value whose axis lies nearest to that of HSE06's largest.", "DD-PBE0": {"overlap_of_the_atoms'_spins": 0.98, "shells_with_the_same_sign_of_a": "7 of 7", "same_strongest_shell": true, "mean_change_in_the_largest_principal_value_percent": 4}, "r²SCAN": {"overlap_of_the_atoms'_spins": 0.99, "shells_with_the_same_sign_of_a": "7 of 7", "same_strongest_shell": true, "mean_change_in_the_largest_principal_value_percent": 6}, "PBEsol": {"overlap_of_the_atoms'_spins": 0.96, "shells_with_the_same_sign_of_a": "7 of 7", "same_strongest_shell": true, "mean_change_in_the_largest_principal_value_percent": 7}}, "host_crystal": {"space_group": "P3_221", "primitive_cell_Å": ["4.9192 0.0000 0.0000", "-2.4596 4.2602 0.0000", "0.0000 0.0000 5.4160"], "supercell_matrix": [[-2, 1, 0], [-2, -3, 0], [2, 1, 2]], "nearest_image_Å": 13}, "run_times": ["a rough start in PBEsol or PBEsol+U, an HSE06 relaxation, and the couplings in HSE06 and then in the three other methods, in VASP (145 atoms): 7,666 s on 16 vCPUs (AMD EPYC)."]}